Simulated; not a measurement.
{"formula": "Na2SrThCl8", "space_group": "P2/m", "property": "spin–orbit splittings at the band edges", "method": {"name": "r²SCAN with spin–orbit coupling", "program": "dft", "known_error": "In our tests on 11 semiconductors with no atom heavier than tellurium, r²SCAN's split-off energies were typically 5% under the measured ones (in Carrier and Wei, arXiv:cond-mat/0403409), while its gaps are usually too narrow, and its spin splittings have had only one test against measurement (Sakano et al., arXiv:1205.3005)."}, "notes": ["The bands, and so the gap, were made self-consistent with spin–orbit coupling, with no atom moved.", "The crystal has an inversion, which with time reversal keeps every level twofold, so no band's spins are split.", "Coordinates of k are in the reciprocal axes of the conventional cell.", "The remaining notes are on the crystal's structure and ground state.", "The gap of a halide in r²SCAN+rVV10 is typically 25 to 35% too narrow, by our tests."], "values": {"r²SCAN_gap_without_the_coupling_eV": 4.07, "r²SCAN_gap_with_the_coupling_eV": 3.98, "valence_top_at": "Γ", "conduction_bottom_at": "zone-boundary point k = (0.5, 0.5, −0.5)", "valence_spin_splitting_meV": 0, "valence_spin_splitting_coefficient_α_eV_Å": 0, "conduction_spin_splitting_meV": 0, "conduction_spin_splitting_coefficient_α_eV_Å": 0}, "structure": {"cell": {"a": 6.304, "b": 8.644, "c": 6.457, "beta": 91.37}, "sites": [["Na", "2i", 0, 0.2351, 0], ["Sr", "1g", 0.5, 0, 0.5], ["Th", "1h", 0.5, 0.5, 0.5], ["Cl", "2m", 0.2332, 0, 0.1538], ["Cl", "2n", 0.2408, 0.5, 0.165], ["Cl", "4o", 0.2636, 0.2695, 0.6573]], "relaxed_in": "r²SCAN+rVV10", "starting_structure": "a calculated one from the Alexandria database"}, "ground_state": {"method": "r²SCAN+rVV10", "program": "dft", "energy_above_hull_meV_per_atom": 80, "magnetic_order": "none"}, "notes_on_the_results": {"notes": ["Without the coupling, neither edge is a threefold level that lies clear of the other bands, so no split-off energy is given."]}, "run_times": {"this_property": ["r²SCAN single point, 2 runs (12 atoms): 13 s (36 k-points) and 23 s (108 k-points) on 4 vCPUs (Intel Xeon).", "r²SCAN single point with band energies (12 atoms, 36 k-points, bands at 89 k-points): 15 s on 16 vCPUs (Intel Xeon).", "r²SCAN single point with band energies (12 atoms, 36 k-points, bands at 10 k-points): 14 s on 4 vCPUs (Intel Xeon).", "r²SCAN+SOC single point with band energies (12 atoms, 36 k-points, with a search for the band edges over many further k-points): 20 s on 16 vCPUs (Intel Xeon).", "Together these used 13 vCPU-minutes."]}}